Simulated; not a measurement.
{"formula": "TaVMo", "space_group": "P4/nmm", "property": "optical response and colour of a metal", "method": {"name": "r²SCAN", "program": "dft", "known_error": "In our tests on 21 metals, its reflectance near 633 nm missed the measured one by 4 percentage points in the median, but by 19 to 28 in copper, TiN and AuAl₂, and in an earlier test by 38 in VN."}, "notes": ["The spectrum is that of independent particles, without local fields or spin–orbit coupling. The free electrons' damping isn't calculated, but taken as 0.1 eV. The transitions between bands are smeared by 0.1 eV, and their lifetimes, which would smooth peaks and dips, are left out.", "A reflectance is a flat surface's at normal incidence, and the colour is that of its mirror reflection in daylight. They and ε are means over polarisations. The film is free-standing and has that mean ε, and the sunlight is AM1.5G. The sphere is far smaller than the wavelength, and a value for a range is a mean over photon energy.", "The lowest plasmon is taken as the first energy at which ε₁ rises through zero with an ε₂ under 2, or under 5 if that zero is sharp. The strongest peak of energy loss can lie far higher. Over 8 eV ε₁ often grazes zero, so the plasmon can be many eV wide, and another zero could have counted. Its energy hasn't been tested against measurement."], "structure": {"origin_choice": 2, "cell": {"a": 3.145, "c": 9.475}, "sites": [["Ta", "2c", 0.25, 0.25, 0.0957], ["V", "2c", 0.25, 0.25, 0.4182], ["Mo", "2c", 0.25, 0.25, 0.7333]], "relaxed_in": "r²SCAN", "starting_structure": "a calculated one from the Alexandria database"}, "values": {"unscreened_plasma_energy_of_free_electrons_eV": 6.22, "least_unscreened_plasma_energy_over_polarisations_eV": 4.68, "polarisation_of_plasmon_and_onset": "across c", "lowest_plasmon_eV": 14.75, "interband_onset_eV": null, "reflectance_percent": {"450 nm": 55, "550 nm": 59, "633 nm": 59, "650 nm": 59}, "permittivity_at_633_nm": {"ε1": -0.92, "ε2": 27}, "interband_ε2": {"0.5 eV": 69, "0.75 eV": 42, "1 eV": 46, "1.25 eV": 35, "1.5 eV": 28, "2 eV": 27, "3 eV": 20, "5 eV": 15}, "plasmonic_quality_−ε1/ε2_at_633_nm": 0.03, "colour_CIELAB": {"L*": 81, "a*": 0, "b*": 3, "C*": 3}, "sunlight_absorbed_by_an_opaque_piece_percent": 35, "daylight_through_a_10_nm_film_percent": 17, "width_of_hyperbolic_range_eV": 0.0, "absorption_of_a_small_sphere_in_water_um2_per_um3": {"400 to 700 nm": 11, "700 to 1350 nm": 4.1}, "mean_interband_ε2_from_800_to_2500_nm": 41}, "ground_state": {"method": "r²SCAN", "program": "dft", "energy_above_hull_meV_per_atom": 99, "magnetic_order": "none"}, "notes_on_the_results": {"notes": ["The free electrons' plasma energy is 6.22 eV (6.9 across c and 4.7 along c). The plasmon is given for light polarised across c, where the crystal conducts best. That polarisation's ε₁ first rises through zero at 1.92 eV, but with an ε₂ of 27 that is too damped to count as a plasmon. The lowest zero that is sharp, or has little loss, is the plasmon at 14.75 eV.", "For light polarised across c, the ε₂ of the transitions between bands is already over 1 at 0.3 eV, the lowest energy that is looked at, so no onset is given. A clear window, in which it stays under 1 just above the plasmon, is looked for only where the plasmon lies under 5 eV.", "At 633 nm, by axis, ε is 0.20 + 27i across c and −3.2 + 26i along c.", "The absorption of a small sphere of it in water has no strong, clear peak between 0.5 and 5 eV, but rises to 30 μm² per μm³ by 5 eV. The sphere's plasmon needs ε₁ near −3.5 and a small ε₂.", "From 2.60 eV to 3.21 eV, ε₁ is negative for one polarisation and positive for another, and that is the widest of several such stretches. But to count as hyperbolic it has to be larger in size than ε₂ in both, and no such range is 0.05 eV wide. Within that stretch it comes nearest at 2.88 eV, where ε is −1.7 + 22i across c and 1.6 + 20i along c."]}, "run_times": {"this_property": ["r²SCAN single point with independent-particle optics (6 atoms, 588 k-points, 147-point k-mesh for the optics, 101 bands, k·p interpolation between the k-points): 47 s on 4 vCPUs (AMD EPYC)."]}}